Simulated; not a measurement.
{"material": "amorphous SiO₂/largely crystalline HfO₂ with an oxide layer of 50% Bi and 50% Rb", "family": "dipole layers between amorphous silica and largely crystalline hafnia", "design": {"dopant": "Rb", "codopant": "Bi", "share": 50}, "added_cations_1e14_per_cm2": {"Bi": 3.63, "Rb": 3.63}, "method": "Learned potentials made this structure. NEP89 quenched the two films, and PET-MAD relaxed them, and then, with every mass set to 25 u, melted the middle of the stack at 5000 K, held it at 3200 K for 4.5 ps, cooled it to 1400 K in 9 ps and then to 100 K, and relaxed it. r²SCAN at 500 eV (PAW, Γ point, dipole correction) then relaxed it for up to 12 steps, towards 0.12 eV/Å. Atoms tagged 0 stayed where the potentials put them, and those tagged 2 moved as one body. The undoped stacks' and crystalline oxides' values were calculated beforehand in the DFT code, with the same PAW files. A threshold shift is the vacuum step of a blank, which is the same stack with a layer of HfO₂, less this stack's.", "check_against_measurements": "This method missed its check: for six elements, differences between mean shifts were 0.32 V off, where 0.25 was allowed and predicting no change gives 0.44. That supports a large change's direction, and not its size. The other quantities are unchecked. No measured shift was compared for Bi. No measured shift was compared for Rb.", "limits": "There is no silicon channel, gate metal or fixed charge, and the layer was put at the interface by hand. The potentials have no explicit long-range electrostatics. PET-MAD's energies favour large dipoles more than r²SCAN's do, so it probably exaggerates differences between layers. The slab's free faces can set its gap. The melt's height is fixed by an assumed volume for each oxide, which the added thickness mostly repeats.", "note": "This is one small glass. Its step scatters from glass to glass by 0.6 to 1.2 V, depending on the layer, so only the mean of many is a prediction. A state's shares are as the DFT code divides it among the atoms, and another division would give other shares.", "zero_of_the_shifts": "The blank only adds HfO₂ to HfO₂, which should shift nothing, yet its vacuum step lies 0.26 ± 0.05 V from that of the stack with no layer, for an unknown cause. So the zero of these shifts is unsure by about that much, and those from the blank were mostly more negative than the measured ones.", "threshold_shift_of_all_cells_V": {"mean": -1.422, "standard_error": 0.084, "cells": 125, "mean_from_the_stack_with_no_layer": -1.171}, "r2SCAN": {"vacuum_step_hafnia_less_silica_eV": -0.669, "slab_gap_eV": 3.672, "highest_filled_state_shares": {"O": 0.93, "Si": 0.0, "Hf": 0.06, "Rb": 0.0, "Bi": 0.0}, "lowest_empty_state_shares": {"O": 0.41, "Si": 0.03, "Hf": 0.03, "Rb": 0.02, "Bi": 0.51}, "threshold_shift_V": -0.669, "largest_force_left_eV_per_angstrom": 0.48, "dopants": {"Bi": {"effective_coordination_number": 3.32, "oxygen_bond_angstrom": 2.133, "share_of_its_oxygens_on_Si": 0.57, "share_of_its_oxygens_on_Hf": 0.5}, "Rb": {"effective_coordination_number": 5.56, "oxygen_bond_angstrom": 3.016, "share_of_its_oxygens_on_Si": 0.77, "share_of_its_oxygens_on_Hf": 0.32}}, "Si_O_Si_bridges": 41, "oxygens_on_one_Si": 14, "O_O_bonds": 0}, "structure_from_the_learned_potentials": {"cell_angstrom": [10.5, 10.5, 30.0], "elements": "O Si O O O O Si O O O Si O O O Si O O Si O Si O Si O O O Si O Si Si O Si Si O O O O Si O O O O O Si O O O O O Si Si Si Si O O O O O O O O Si O O Si Si Si O O Si O Si O Hf O O O Hf Hf Hf O O O Hf Hf O O O Hf Hf O O Hf O O O O Hf O O Hf Hf Hf O O O O O O Hf O Hf O O O O O Hf O Hf Hf O Hf O Hf O O O O O O Hf O Hf O O O O O Hf Hf O O O O Rb Rb Bi O Bi O Bi O O Rb Bi O O Rb O O", "tags": "1010111101100101101110101000101111011100001000010010101001000001011011002222222111221221121211111221122211222111212121212121212122112212121112111111111111111111", "positions_angstrom": [[5.954, 8.928, 17.284], [9.276, 6.598, 8.995], [1.289, 10.273, 10.425], [2.996, 5.014, 5.278], [9.263, 0.908, 10.323], [8.476, 8.24, 12.536], [0.419, 4.92, 12.791], [10.153, 10.482, 12.505], [1.563, 6.036, 7.009], [8.79, 6.466, 10.512], [0.15, 0.698, 11.111], [9.256, 2.443, 7.562], [2.486, 1.594, 9.002], [9.502, 9.388, 14.747], [8.118, 1.306, 7.451], [7.488, 0.004, 13.376], [3.838, 5.941, 11.934], [5.619, 5.34, 8.549], [3.653, 0.578, 11.435], [2.828, 0.357, 10.11], [9.728, 3.865, 13.183], [3.418, 9.474, 7.532], [2.974, 1.831, 16.852], [8.483, 7.932, 8.476], [5.368, 0.87, 16.638], [4.455, 5.193, 5.981], [5.246, 6.572, 5.618], [1.819, 4.564, 6.345], [6.577, 10.444, 17.208], [4.248, 5.209, 7.638], [3.829, 0.521, 17.213], [1.354, 3.501, 10.324], [1.698, 4.987, 13.777], [0.724, 4.714, 11.218], [0.328, 7.123, 8.941], [2.71, 6.467, 16.663], [8.853, 9.741, 13.265], [2.937, 3.896, 10.346], [0.644, 3.569, 8.849], [4.739, 2.2, 7.695], [10.146, 8.079, 6.567], [4.772, 8.794, 6.956], [8.832, 6.721, 12.104], [6.522, 4.073, 8.03], [7.016, 1.912, 6.417], [3.622, 9.763, 9.134], [6.17, 6.789, 8.076], [8.178, 3.213, 11.007], [5.922, 2.996, 6.939], [5.887, 7.631, 6.703], [7.837, 1.707, 10.368], [8.675, 8.676, 7.051], [3.333, 9.617, 16.545], [8.685, 10.321, 7.1], [0.899, 2.171, 11.216], [0.257, 4.085, 6.242], [2.465, 3.141, 6.866], [10.266, 6.438, 12.82], [2.119, 8.528, 7.385], [7.323, 1.287, 8.866], [10.026, 3.853, 7.696], [3.101, 0.407, 6.799], [5.366, 3.873, 5.679], [8.187, 3.866, 12.539], [0.922, 7.451, 7.448], [9.543, 10.415, 16.087], [7.834, 5.51, 12.612], [9.201, 5.213, 8.096], [4.211, 4.538, 11.171], [5.3, 5.181, 10.094], [3.167, 1.871, 7.547], [7.318, 8.254, 6.213], [9.648, 2.373, 23.193], [8.293, 9.376, 24.653], [3.042, 5.872, 24.663], [8.292, 5.872, 24.654], [9.66, 5.871, 23.186], [6.991, 4.12, 24.292], [9.66, 9.374, 23.184], [1.284, 7.717, 18.709], [4.028, 0.246, 18.847], [6.884, 9.475, 20.973], [1.746, 7.622, 24.293], [6.997, 7.623, 24.284], [1.552, 5.822, 20.505], [8.234, 0.636, 22.703], [5.843, 2.374, 24.721], [0.191, 2.286, 19.45], [8.129, 7.769, 20.667], [2.984, 4.115, 22.712], [1.448, 3.848, 18.725], [1.738, 0.624, 24.3], [9.375, 0.721, 19.105], [4.136, 9.392, 21.06], [6.456, 7.421, 19.674], [10.201, 9.423, 17.226], [5.461, 9.218, 19.538], [0.59, 2.373, 24.722], [5.513, 4.12, 22.908], [5.279, 5.843, 19.05], [2.87, 4.014, 20.56], [4.408, 5.873, 23.19], [0.264, 4.12, 22.91], [5.852, 5.878, 24.713], [1.646, 9.299, 20.72], [9.449, 2.311, 21.098], [2.996, 7.625, 22.708], [5.512, 0.627, 22.908], [4.396, 2.374, 23.199], [1.575, 2.407, 20.88], [2.833, 0.655, 20.56], [4.133, 5.834, 20.961], [5.853, 9.371, 24.714], [9.348, 7.645, 19.128], [5.523, 7.624, 22.896], [9.432, 9.411, 21.018], [6.991, 0.625, 24.292], [6.913, 2.325, 20.648], [4.407, 9.374, 23.192], [0.135, 9.482, 19.283], [3.034, 2.376, 24.681], [2.672, 7.571, 20.471], [8.235, 4.114, 22.704], [8.052, 3.921, 20.619], [0.601, 5.876, 24.717], [10.311, 5.846, 17.181], [3.042, 9.376, 24.664], [4.032, 2.359, 21.029], [0.264, 0.627, 22.909], [2.983, 0.636, 22.714], [4.27, 7.717, 16.58], [4.024, 7.714, 18.933], [1.739, 4.12, 24.299], [8.284, 2.374, 24.672], [1.393, 0.654, 19.059], [0.275, 7.623, 22.9], [9.148, 5.877, 21.004], [8.248, 7.625, 22.699], [7.949, 0.693, 20.568], [10.434, 5.858, 19.209], [6.856, 4.826, 19.409], [0.6, 9.37, 24.716], [3.958, 4.265, 18.783], [4.872, 3.465, 12.125], [8.544, 3.324, 16.212], [1.879, 1.245, 14.138], [2.806, 6.898, 13.384], [9.463, 3.986, 19.129], [2.743, 3.984, 17.064], [7.93, 0.128, 16.403], [0.856, 7.51, 16.523], [5.458, 6.184, 17.117], [4.424, 7.384, 14.613], [5.906, 8.947, 10.696], [5.713, 1.629, 12.946], [10.27, 1.286, 15.892], [6.772, 0.208, 18.804], [7.535, 7.148, 15.464], [6.59, 1.123, 11.166], [7.266, 3.034, 13.535]]}, "structure_after_r2SCAN": {"cell_angstrom": [10.5, 10.5, 30.0], "elements": "O Si O O O O Si O O O Si O O O Si O O Si O Si O Si O O O Si O Si Si O Si Si O O O O Si O O O O O Si O O O O O Si Si Si Si O O O O O O O O Si O O Si Si Si O O Si O Si O Hf O O O Hf Hf Hf O O O Hf Hf O O O Hf Hf O O Hf O O O O Hf O O Hf Hf Hf O O O O O O Hf O Hf O O O O O Hf O Hf Hf O Hf O Hf O O O O O O Hf O Hf O O O O O Hf Hf O O O O Rb Rb Bi O Bi O Bi O O Rb Bi O O Rb O O", "tags": "1010111101100101101110101000101111011100001000010010101001000001011011002222222111221221121211111221122211222111212121212121212122112212121112111111111111111111", "positions_angstrom": [[5.47, 7.904, 17.179], [9.276, 6.598, 8.995], [1.237, 10.239, 10.328], [2.996, 5.014, 5.278], [9.15, 0.822, 10.378], [8.393, 8.126, 12.588], [0.268, 4.753, 12.765], [10.122, 10.279, 12.43], [1.563, 6.036, 7.009], [8.765, 6.455, 10.506], [0.083, 0.603, 11.079], [9.256, 2.443, 7.562], [2.486, 1.594, 9.002], [9.389, 9.482, 14.728], [8.118, 1.306, 7.451], [7.437, -0.005, 13.132], [3.635, 5.952, 11.786], [5.619, 5.34, 8.549], [3.557, 0.597, 11.437], [2.779, 0.343, 10.084], [9.584, 3.713, 13.182], [3.418, 9.474, 7.532], [2.424, 0.816, 16.819], [8.483, 7.932, 8.476], [4.807, -0.16, 16.548], [4.455, 5.193, 5.981], [5.246, 6.572, 5.618], [1.819, 4.564, 6.345], [6.033, 9.447, 17.132], [4.248, 5.209, 7.638], [3.266, -0.52, 17.128], [1.288, 3.434, 10.329], [1.579, 4.779, 13.689], [0.574, 4.615, 11.192], [0.328, 7.123, 8.941], [2.175, 5.497, 16.482], [8.751, 9.666, 13.219], [2.854, 3.853, 10.318], [0.644, 3.569, 8.849], [4.739, 2.2, 7.695], [10.146, 8.079, 6.567], [4.772, 8.794, 6.956], [8.746, 6.627, 12.112], [6.522, 4.073, 8.03], [7.016, 1.912, 6.417], [3.622, 9.763, 9.134], [6.17, 6.789, 8.076], [8.068, 3.136, 11.033], [5.922, 2.996, 6.939], [5.887, 7.631, 6.703], [7.736, 1.647, 10.398], [8.675, 8.676, 7.051], [2.773, 8.583, 16.441], [8.685, 10.321, 7.1], [0.817, 2.086, 11.189], [0.257, 4.085, 6.242], [2.465, 3.141, 6.866], [10.151, 6.283, 12.851], [2.119, 8.528, 7.385], [7.323, 1.287, 8.866], [10.026, 3.853, 7.696], [3.101, 0.407, 6.799], [5.366, 3.873, 5.679], [8.04, 3.768, 12.561], [0.922, 7.451, 7.448], [9.061, 9.762, 16.335], [7.727, 5.417, 12.562], [9.201, 5.213, 8.096], [4.105, 4.555, 11.114], [5.254, 5.164, 10.08], [3.167, 1.871, 7.547], [7.318, 8.254, 6.213], [9.048, 1.238, 23.044], [7.694, 8.241, 24.505], [2.443, 4.737, 24.515], [7.693, 4.737, 24.506], [9.061, 4.736, 23.038], [6.392, 2.985, 24.144], [9.061, 8.238, 23.036], [0.732, 6.603, 18.554], [3.466, -0.834, 18.747], [6.327, 8.35, 20.854], [1.146, 6.487, 24.145], [6.398, 6.488, 24.136], [0.984, 4.716, 20.364], [7.635, -0.499, 22.555], [5.244, 1.239, 24.573], [-0.443, 1.112, 18.976], [7.585, 6.631, 20.519], [2.385, 2.98, 22.564], [0.847, 2.903, 18.459], [1.139, -0.511, 24.152], [8.767, -0.502, 19.004], [3.556, 8.254, 20.924], [5.901, 6.322, 19.541], [9.658, 8.454, 17.091], [4.916, 8.137, 19.449], [-0.009, 1.238, 24.574], [4.914, 2.985, 22.76], [4.751, 4.727, 18.988], [2.25, 2.886, 20.414], [3.809, 4.738, 23.042], [-0.335, 2.985, 22.762], [5.253, 4.743, 24.564], [1.064, 8.166, 20.614], [8.892, 1.184, 20.879], [2.398, 6.49, 22.56], [4.913, -0.508, 22.76], [3.797, 1.239, 23.051], [0.98, 1.317, 20.477], [2.211, -0.44, 20.401], [3.572, 4.745, 20.826], [5.254, 8.236, 24.566], [8.783, 6.522, 18.958], [4.924, 6.489, 22.748], [8.863, 8.245, 20.905], [6.392, -0.51, 24.143], [6.336, 1.232, 20.541], [3.808, 8.239, 23.044], [-0.436, 8.318, 19.186], [2.435, 1.24, 24.533], [2.116, 6.462, 20.35], [7.636, 2.978, 22.556], [7.529, 2.779, 20.478], [0.002, 4.741, 24.569], [9.726, 4.81, 16.986], [2.442, 8.24, 24.516], [3.414, 1.239, 20.908], [-0.335, -0.508, 22.761], [2.384, -0.499, 22.565], [3.776, 6.688, 16.594], [3.482, 6.635, 18.806], [1.14, 2.985, 24.151], [7.685, 1.239, 24.524], [0.814, -0.547, 18.88], [-0.324, 6.488, 22.752], [8.597, 4.744, 20.84], [7.648, 6.49, 22.551], [7.374, -0.404, 20.465], [9.892, 4.702, 19.017], [6.323, 3.682, 19.234], [0.001, 8.235, 24.567], [3.406, 3.158, 18.682], [4.742, 3.51, 12.121], [7.468, 2.617, 16.463], [1.25, 0.764, 14.373], [2.607, 6.689, 13.357], [8.879, 2.875, 18.925], [2.272, 3.022, 16.94], [7.403, -0.758, 16.346], [0.306, 6.468, 16.378], [4.885, 5.064, 17.038], [4.217, 6.569, 14.642], [5.95, 8.888, 10.687], [5.433, 1.625, 12.81], [9.658, 0.682, 16.829], [6.172, -0.814, 18.726], [6.975, 6.16, 15.342], [6.37, 1.15, 11.056], [7.056, 2.996, 13.54]]}, "run_times": ["melt and quench of 2 cells with the learned potential PET-MAD, 64 runs (160 atoms): 1,852 to 6,949 s each on 4 vCPUs (AMD EPYC, Intel Xeon).", "r²SCAN relaxation, 125 runs (160 atoms): 99 to 931 s each on 16 vCPUs (AMD EPYC, Intel Xeon).", "HSE06 single point, 3 runs (160 atoms): 389 to 431 s each on 16 vCPUs (AMD EPYC)."]}